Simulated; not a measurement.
{"series": "on α-cristobalite SiO₂(101) with 4.9 single silanols per nm²: first MCl₃ binds at O–H and loses Cl as HCl; then H₂O replaces the grafted group's Cl with OH, releasing HCl; and in this step H₂O replaces the grafted group's Cl with OH, releasing HCl", "what_changes": "the central atom M", "about": "These values are gathered from the members' own records, and the series may have further members that aren't given here. A pair of members is compared in the methods that have both. The methods disagree on it if two put it in opposite orders, each by more than any stated margin, and it's otherwise too close to tell if one is within that margin. Signs are counted likewise. A percentage is null where the mean size is within the margin. Agreement between methods doesn't show that they're right.", "quantities": [{"quantity": "the barrier from the lowest earlier minimum on the surface to the saddle, in eV", "methods_and_checks": [{"for": ["Al"], "about": "Plane-wave PAW DFT on slabs in VASP 6.6.1, with no zero-point terms. A learned potential proposed the structures, r²SCAN+rVV10 converged them, and any other method is a single point on those. This sort of step missed our check against measurements. Against 4 measured apparent activation energies, of silanes with silica's OH and of water with Al–CH₃, with zero-point terms added, r²SCAN+rVV10 was off by 0.27 eV on average (31% of their mean size), and too low in 2. On the same structures the error was 0.26 eV (30%) in HSE06-D3(BJ), 0.28 eV (33%) in rev-vdW-DF2, 0.48 eV (56%) in RPBE. Of 5 differences over 0.3 eV between those cases, r²SCAN+rVV10 had the right sign in 3, and was off by 0.45 eV (55%) on average. One reference was measured in supercritical CO₂, and one is our slope through two measured rates. No barrier of a metal precursor, or on a nitride, was checked. As a rough test of energies, one molecule's ligand exchanges in r²SCAN+rVV10 released this share of a whole cycle's measured heat, which includes the film's condensation: 72% for Al₂O₃. These checks, and any counts of repeated searches, are from calculations in our DFT code, another code. On our DFT code's structures for 81 cases, VASP's barriers and energies differed from that code's by a mean 0.016 eV in r²SCAN+rVV10 (1.4% of their mean size), by 0.009 eV or less in HSE06-D3(BJ) and RPBE (under 1%), and by 0.031 eV in rev-vdW-DF2 (3%). In the 38 quickest of 64 cases that were repeated whole, r²SCAN+rVV10's values differed by a median 0.013 eV (1%). But three of those searches ended with another path or site, and had values up to fourfold, or 1.5 eV, apart. RPBE has no dispersion term, so can put a state that dispersion binds, as it does a large adsorbed molecule, far too high. The methods' agreement is therefore also counted without it."}, {"for": ["B"], "about": "Plane-wave PAW DFT on slabs in VASP 6.6.1, with no zero-point terms. A learned potential proposed the structures, r²SCAN+rVV10 converged them, and any other method is a single point on those. This sort of step missed our check against measurements. Against 4 measured apparent activation energies, of silanes with silica's OH and of water with Al–CH₃, with zero-point terms added, r²SCAN+rVV10 was off by 0.27 eV on average (31% of their mean size), and too low in 2. On the same structures the error was 0.26 eV (30%) in HSE06-D3(BJ), 0.28 eV (33%) in rev-vdW-DF2, 0.48 eV (56%) in RPBE. Of 5 differences over 0.3 eV between those cases, r²SCAN+rVV10 had the right sign in 3, and was off by 0.45 eV (55%) on average. One reference was measured in supercritical CO₂, and one is our slope through two measured rates. No barrier of a metal precursor, or on a nitride, was checked. As a rough test of energies, one molecule's ligand exchanges in r²SCAN+rVV10 released this share of a whole cycle's measured heat, which includes the film's condensation: 72% for Al₂O₃. These checks, and any counts of repeated searches, are from calculations in our DFT code, another code. On our DFT code's structures for 81 cases, VASP's barriers and energies differed from that code's by a mean 0.016 eV in r²SCAN+rVV10 (1.4% of their mean size), by 0.009 eV or less in HSE06-D3(BJ) and RPBE (under 1%), and by 0.031 eV in rev-vdW-DF2 (3%). In the 38 quickest of 64 cases that were repeated whole, r²SCAN+rVV10's values differed by a median 0.013 eV (1%). But three of those searches ended with another path or site, and had values up to fourfold, or 1.5 eV, apart. RPBE has no dispersion term, so can put a state that dispersion binds, as it does a large adsorbed molecule, far too high. The methods' agreement is therefore also counted without it. A value “on a cluster” is a hybrid's on the slab, corrected to the named method on a cluster that is cut from it, and so isn't independent of that hybrid's."}], "members": [{"member": "Al", "note": "Its own record lists a doubt.", "r²SCAN+rVV10": 0.95, "HSE06-D3(BJ)": 0.97, "rev-vdW-DF2": 0.92, "RPBE": 0.88}, {"member": "B", "r²SCAN+rVV10": 0.43, "CCSD(T) on a cluster": 0.74, "HSE06-D3(BJ)": 0.54, "rev-vdW-DF2": 0.43, "RPBE": 0.64, "ωB97M-V on a cluster": 0.64}], "agreement": {"margin": 0.03, "all methods but RPBE and CCSD(T) on a cluster and ωB97M-V on a cluster": {"on_each_member's_sign": {"agree": 2, "disagree": 0}, "on_each_pair's_order": {"agree": 1, "disagree": 0}}, "all methods": {"on_each_member's_sign": {"agree": 2, "disagree": 0}, "on_each_pair's_order": {"agree": 1, "disagree": 0}}, "HSE06-D3(BJ) against r²SCAN+rVV10": {"on_each_member's_sign": {"agree": 2, "disagree": 0}, "on_each_pair's_order": {"agree": 1, "disagree": 0}, "mean_difference": 0.065, "mean_absolute_difference_as_percent_of_the_mean_size": 9.4, "mean_absolute_difference_in_changes_between_members_as_percent_of_their_mean_size": 17.3}, "rev-vdW-DF2 against r²SCAN+rVV10": {"on_each_member's_sign": {"agree": 2, "disagree": 0}, "on_each_pair's_order": {"agree": 1, "disagree": 0}, "mean_difference": -0.015, "mean_absolute_difference_as_percent_of_the_mean_size": 2.2, "mean_absolute_difference_in_changes_between_members_as_percent_of_their_mean_size": 5.8}, "RPBE against r²SCAN+rVV10": {"on_each_member's_sign": {"agree": 2, "disagree": 0}, "on_each_pair's_order": {"agree": 1, "disagree": 0}, "mean_difference": 0.07, "mean_absolute_difference_as_percent_of_the_mean_size": 20.3, "mean_absolute_difference_in_changes_between_members_as_percent_of_their_mean_size": 53.8}}}, {"quantity": "the largest rise on the whole way from the reactants to the products, any desorption included, in eV", "methods_and_checks": [{"for": ["Al"], "about": "Plane-wave PAW DFT on slabs in VASP 6.6.1, with no zero-point terms. A learned potential proposed the structures, r²SCAN+rVV10 converged them, and any other method is a single point on those. This sort of step missed our check against measurements. Against 4 measured apparent activation energies, of silanes with silica's OH and of water with Al–CH₃, with zero-point terms added, r²SCAN+rVV10 was off by 0.27 eV on average (31% of their mean size), and too low in 2. On the same structures the error was 0.26 eV (30%) in HSE06-D3(BJ), 0.28 eV (33%) in rev-vdW-DF2, 0.48 eV (56%) in RPBE. Of 5 differences over 0.3 eV between those cases, r²SCAN+rVV10 had the right sign in 3, and was off by 0.45 eV (55%) on average. One reference was measured in supercritical CO₂, and one is our slope through two measured rates. No barrier of a metal precursor, or on a nitride, was checked. As a rough test of energies, one molecule's ligand exchanges in r²SCAN+rVV10 released this share of a whole cycle's measured heat, which includes the film's condensation: 72% for Al₂O₃. These checks, and any counts of repeated searches, are from calculations in our DFT code, another code. On our DFT code's structures for 81 cases, VASP's barriers and energies differed from that code's by a mean 0.016 eV in r²SCAN+rVV10 (1.4% of their mean size), by 0.009 eV or less in HSE06-D3(BJ) and RPBE (under 1%), and by 0.031 eV in rev-vdW-DF2 (3%). In the 38 quickest of 64 cases that were repeated whole, r²SCAN+rVV10's values differed by a median 0.013 eV (1%). But three of those searches ended with another path or site, and had values up to fourfold, or 1.5 eV, apart. RPBE has no dispersion term, so can put a state that dispersion binds, as it does a large adsorbed molecule, far too high. The methods' agreement is therefore also counted without it."}, {"for": ["B"], "about": "Plane-wave PAW DFT on slabs in VASP 6.6.1, with no zero-point terms. A learned potential proposed the structures, r²SCAN+rVV10 converged them, and any other method is a single point on those. This sort of step missed our check against measurements. Against 4 measured apparent activation energies, of silanes with silica's OH and of water with Al–CH₃, with zero-point terms added, r²SCAN+rVV10 was off by 0.27 eV on average (31% of their mean size), and too low in 2. On the same structures the error was 0.26 eV (30%) in HSE06-D3(BJ), 0.28 eV (33%) in rev-vdW-DF2, 0.48 eV (56%) in RPBE. Of 5 differences over 0.3 eV between those cases, r²SCAN+rVV10 had the right sign in 3, and was off by 0.45 eV (55%) on average. One reference was measured in supercritical CO₂, and one is our slope through two measured rates. No barrier of a metal precursor, or on a nitride, was checked. As a rough test of energies, one molecule's ligand exchanges in r²SCAN+rVV10 released this share of a whole cycle's measured heat, which includes the film's condensation: 72% for Al₂O₃. These checks, and any counts of repeated searches, are from calculations in our DFT code, another code. On our DFT code's structures for 81 cases, VASP's barriers and energies differed from that code's by a mean 0.016 eV in r²SCAN+rVV10 (1.4% of their mean size), by 0.009 eV or less in HSE06-D3(BJ) and RPBE (under 1%), and by 0.031 eV in rev-vdW-DF2 (3%). In the 38 quickest of 64 cases that were repeated whole, r²SCAN+rVV10's values differed by a median 0.013 eV (1%). But three of those searches ended with another path or site, and had values up to fourfold, or 1.5 eV, apart. RPBE has no dispersion term, so can put a state that dispersion binds, as it does a large adsorbed molecule, far too high. The methods' agreement is therefore also counted without it. A value “on a cluster” is a hybrid's on the slab, corrected to the named method on a cluster that is cut from it, and so isn't independent of that hybrid's."}], "members": [{"member": "Al", "note": "Its own record lists a doubt.", "r²SCAN+rVV10": 1.33, "HSE06-D3(BJ)": 1.35, "rev-vdW-DF2": 1.24, "RPBE": 0.88}, {"member": "B", "r²SCAN+rVV10": 0.48, "CCSD(T) on a cluster": 0.74, "HSE06-D3(BJ)": 0.54, "rev-vdW-DF2": 0.45, "RPBE": 0.64, "ωB97M-V on a cluster": 0.64}], "agreement": {"margin": 0.03, "all methods but RPBE and CCSD(T) on a cluster and ωB97M-V on a cluster": {"on_each_member's_sign": {"agree": 2, "disagree": 0}, "on_each_pair's_order": {"agree": 1, "disagree": 0}}, "all methods": {"on_each_member's_sign": {"agree": 2, "disagree": 0}, "on_each_pair's_order": {"agree": 1, "disagree": 0}}, "HSE06-D3(BJ) against r²SCAN+rVV10": {"on_each_member's_sign": {"agree": 2, "disagree": 0}, "on_each_pair's_order": {"agree": 1, "disagree": 0}, "mean_difference": 0.04, "mean_absolute_difference_as_percent_of_the_mean_size": 4.4, "mean_absolute_difference_in_changes_between_members_as_percent_of_their_mean_size": 4.7}, "rev-vdW-DF2 against r²SCAN+rVV10": {"on_each_member's_sign": {"agree": 2, "disagree": 0}, "on_each_pair's_order": {"agree": 1, "disagree": 0}, "mean_difference": -0.06, "mean_absolute_difference_as_percent_of_the_mean_size": 6.6, "mean_absolute_difference_in_changes_between_members_as_percent_of_their_mean_size": 7.1}, "RPBE against r²SCAN+rVV10": {"on_each_member's_sign": {"agree": 2, "disagree": 0}, "on_each_pair's_order": {"agree": 1, "disagree": 0}, "mean_difference": -0.145, "mean_absolute_difference_as_percent_of_the_mean_size": 33.7, "mean_absolute_difference_in_changes_between_members_as_percent_of_their_mean_size": 71.8}}}, {"quantity": "the saddle's energy from the gas, in eV", "methods_and_checks": [{"for": ["Al"], "about": "Plane-wave PAW DFT on slabs in VASP 6.6.1, with no zero-point terms. A learned potential proposed the structures, r²SCAN+rVV10 converged them, and any other method is a single point on those. This sort of step missed our check against measurements. Against 4 measured apparent activation energies, of silanes with silica's OH and of water with Al–CH₃, with zero-point terms added, r²SCAN+rVV10 was off by 0.27 eV on average (31% of their mean size), and too low in 2. On the same structures the error was 0.26 eV (30%) in HSE06-D3(BJ), 0.28 eV (33%) in rev-vdW-DF2, 0.48 eV (56%) in RPBE. Of 5 differences over 0.3 eV between those cases, r²SCAN+rVV10 had the right sign in 3, and was off by 0.45 eV (55%) on average. One reference was measured in supercritical CO₂, and one is our slope through two measured rates. No barrier of a metal precursor, or on a nitride, was checked. As a rough test of energies, one molecule's ligand exchanges in r²SCAN+rVV10 released this share of a whole cycle's measured heat, which includes the film's condensation: 72% for Al₂O₃. These checks, and any counts of repeated searches, are from calculations in our DFT code, another code. On our DFT code's structures for 81 cases, VASP's barriers and energies differed from that code's by a mean 0.016 eV in r²SCAN+rVV10 (1.4% of their mean size), by 0.009 eV or less in HSE06-D3(BJ) and RPBE (under 1%), and by 0.031 eV in rev-vdW-DF2 (3%). In the 38 quickest of 64 cases that were repeated whole, r²SCAN+rVV10's values differed by a median 0.013 eV (1%). But three of those searches ended with another path or site, and had values up to fourfold, or 1.5 eV, apart. RPBE has no dispersion term, so can put a state that dispersion binds, as it does a large adsorbed molecule, far too high. The methods' agreement is therefore also counted without it."}, {"for": ["B"], "about": "Plane-wave PAW DFT on slabs in VASP 6.6.1, with no zero-point terms. A learned potential proposed the structures, r²SCAN+rVV10 converged them, and any other method is a single point on those. This sort of step missed our check against measurements. Against 4 measured apparent activation energies, of silanes with silica's OH and of water with Al–CH₃, with zero-point terms added, r²SCAN+rVV10 was off by 0.27 eV on average (31% of their mean size), and too low in 2. On the same structures the error was 0.26 eV (30%) in HSE06-D3(BJ), 0.28 eV (33%) in rev-vdW-DF2, 0.48 eV (56%) in RPBE. Of 5 differences over 0.3 eV between those cases, r²SCAN+rVV10 had the right sign in 3, and was off by 0.45 eV (55%) on average. One reference was measured in supercritical CO₂, and one is our slope through two measured rates. No barrier of a metal precursor, or on a nitride, was checked. As a rough test of energies, one molecule's ligand exchanges in r²SCAN+rVV10 released this share of a whole cycle's measured heat, which includes the film's condensation: 72% for Al₂O₃. These checks, and any counts of repeated searches, are from calculations in our DFT code, another code. On our DFT code's structures for 81 cases, VASP's barriers and energies differed from that code's by a mean 0.016 eV in r²SCAN+rVV10 (1.4% of their mean size), by 0.009 eV or less in HSE06-D3(BJ) and RPBE (under 1%), and by 0.031 eV in rev-vdW-DF2 (3%). In the 38 quickest of 64 cases that were repeated whole, r²SCAN+rVV10's values differed by a median 0.013 eV (1%). But three of those searches ended with another path or site, and had values up to fourfold, or 1.5 eV, apart. RPBE has no dispersion term, so can put a state that dispersion binds, as it does a large adsorbed molecule, far too high. The methods' agreement is therefore also counted without it. A value “on a cluster” is a hybrid's on the slab, corrected to the named method on a cluster that is cut from it, and so isn't independent of that hybrid's."}], "members": [{"member": "Al", "note": "Its own record lists a doubt.", "r²SCAN+rVV10": -0.04, "HSE06-D3(BJ)": 0.04, "rev-vdW-DF2": 0.01, "RPBE": 0.4}, {"member": "B", "r²SCAN+rVV10": -0.32, "CCSD(T) on a cluster": 0.0, "HSE06-D3(BJ)": -0.2, "rev-vdW-DF2": -0.26, "RPBE": 0.25, "ωB97M-V on a cluster": -0.09}], "agreement": {"margin": 0.03, "all methods but RPBE and CCSD(T) on a cluster and ωB97M-V on a cluster": {"on_each_member's_sign": {"agree": 1, "disagree": 1}, "on_each_pair's_order": {"agree": 1, "disagree": 0}}, "all methods": {"on_each_member's_sign": {"agree": 0, "disagree": 2}, "on_each_pair's_order": {"agree": 1, "disagree": 0}}, "HSE06-D3(BJ) against r²SCAN+rVV10": {"on_each_member's_sign": {"agree": 1, "disagree": 1}, "on_each_pair's_order": {"agree": 1, "disagree": 0}, "mean_difference": 0.1, "mean_absolute_difference_as_percent_of_the_mean_size": 55.6, "mean_absolute_difference_in_changes_between_members_as_percent_of_their_mean_size": 14.3}, "rev-vdW-DF2 against r²SCAN+rVV10": {"on_each_member's_sign": {"agree": 1, "disagree": 0, "too_close_to_tell": 1}, "on_each_pair's_order": {"agree": 1, "disagree": 0}, "mean_difference": 0.055, "mean_absolute_difference_as_percent_of_the_mean_size": 30.6, "mean_absolute_difference_in_changes_between_members_as_percent_of_their_mean_size": 3.6}, "RPBE against r²SCAN+rVV10": {"on_each_member's_sign": {"agree": 0, "disagree": 2}, "on_each_pair's_order": {"agree": 1, "disagree": 0}, "mean_difference": 0.505, "mean_absolute_difference_as_percent_of_the_mean_size": 280.6, "mean_absolute_difference_in_changes_between_members_as_percent_of_their_mean_size": 46.4}}}, {"quantity": "the adsorption energy, in eV", "methods_and_checks": [{"for": ["Al"], "about": "Plane-wave PAW DFT on slabs in VASP 6.6.1, with no zero-point terms. A learned potential proposed the structures, r²SCAN+rVV10 converged them, and any other method is a single point on those. This sort of step missed our check against measurements. Against 4 measured apparent activation energies, of silanes with silica's OH and of water with Al–CH₃, with zero-point terms added, r²SCAN+rVV10 was off by 0.27 eV on average (31% of their mean size), and too low in 2. On the same structures the error was 0.26 eV (30%) in HSE06-D3(BJ), 0.28 eV (33%) in rev-vdW-DF2, 0.48 eV (56%) in RPBE. Of 5 differences over 0.3 eV between those cases, r²SCAN+rVV10 had the right sign in 3, and was off by 0.45 eV (55%) on average. One reference was measured in supercritical CO₂, and one is our slope through two measured rates. No barrier of a metal precursor, or on a nitride, was checked. As a rough test of energies, one molecule's ligand exchanges in r²SCAN+rVV10 released this share of a whole cycle's measured heat, which includes the film's condensation: 72% for Al₂O₃. These checks, and any counts of repeated searches, are from calculations in our DFT code, another code. On our DFT code's structures for 81 cases, VASP's barriers and energies differed from that code's by a mean 0.016 eV in r²SCAN+rVV10 (1.4% of their mean size), by 0.009 eV or less in HSE06-D3(BJ) and RPBE (under 1%), and by 0.031 eV in rev-vdW-DF2 (3%). In the 38 quickest of 64 cases that were repeated whole, r²SCAN+rVV10's values differed by a median 0.013 eV (1%). But three of those searches ended with another path or site, and had values up to fourfold, or 1.5 eV, apart. RPBE has no dispersion term, so can put a state that dispersion binds, as it does a large adsorbed molecule, far too high. The methods' agreement is therefore also counted without it."}, {"for": ["B"], "about": "Plane-wave PAW DFT on slabs in VASP 6.6.1, with no zero-point terms. A learned potential proposed the structures, r²SCAN+rVV10 converged them, and any other method is a single point on those. This sort of step missed our check against measurements. Against 4 measured apparent activation energies, of silanes with silica's OH and of water with Al–CH₃, with zero-point terms added, r²SCAN+rVV10 was off by 0.27 eV on average (31% of their mean size), and too low in 2. On the same structures the error was 0.26 eV (30%) in HSE06-D3(BJ), 0.28 eV (33%) in rev-vdW-DF2, 0.48 eV (56%) in RPBE. Of 5 differences over 0.3 eV between those cases, r²SCAN+rVV10 had the right sign in 3, and was off by 0.45 eV (55%) on average. One reference was measured in supercritical CO₂, and one is our slope through two measured rates. No barrier of a metal precursor, or on a nitride, was checked. As a rough test of energies, one molecule's ligand exchanges in r²SCAN+rVV10 released this share of a whole cycle's measured heat, which includes the film's condensation: 72% for Al₂O₃. These checks, and any counts of repeated searches, are from calculations in our DFT code, another code. On our DFT code's structures for 81 cases, VASP's barriers and energies differed from that code's by a mean 0.016 eV in r²SCAN+rVV10 (1.4% of their mean size), by 0.009 eV or less in HSE06-D3(BJ) and RPBE (under 1%), and by 0.031 eV in rev-vdW-DF2 (3%). In the 38 quickest of 64 cases that were repeated whole, r²SCAN+rVV10's values differed by a median 0.013 eV (1%). But three of those searches ended with another path or site, and had values up to fourfold, or 1.5 eV, apart. RPBE has no dispersion term, so can put a state that dispersion binds, as it does a large adsorbed molecule, far too high. The methods' agreement is therefore also counted without it. A value “on a cluster” is a hybrid's on the slab, corrected to the named method on a cluster that is cut from it, and so isn't independent of that hybrid's."}], "members": [{"member": "Al", "note": "Its own record lists a doubt.", "r²SCAN+rVV10": -0.99, "HSE06-D3(BJ)": -0.93, "rev-vdW-DF2": -0.92, "RPBE": -0.49}, {"member": "B", "r²SCAN+rVV10": -0.75, "CCSD(T) on a cluster": -0.74, "HSE06-D3(BJ)": -0.74, "rev-vdW-DF2": -0.69, "RPBE": -0.38, "ωB97M-V on a cluster": -0.74}], "agreement": {"margin": 0.03, "all methods but RPBE and CCSD(T) on a cluster and ωB97M-V on a cluster": {"on_each_member's_sign": {"agree": 2, "disagree": 0}, "on_each_pair's_order": {"agree": 1, "disagree": 0}}, "all methods": {"on_each_member's_sign": {"agree": 2, "disagree": 0}, "on_each_pair's_order": {"agree": 1, "disagree": 0}}, "HSE06-D3(BJ) against r²SCAN+rVV10": {"on_each_member's_sign": {"agree": 2, "disagree": 0}, "on_each_pair's_order": {"agree": 1, "disagree": 0}, "mean_difference": 0.035, "mean_absolute_difference_as_percent_of_the_mean_size": 4.0, "mean_absolute_difference_in_changes_between_members_as_percent_of_their_mean_size": 20.8}, "rev-vdW-DF2 against r²SCAN+rVV10": {"on_each_member's_sign": {"agree": 2, "disagree": 0}, "on_each_pair's_order": {"agree": 1, "disagree": 0}, "mean_difference": 0.065, "mean_absolute_difference_as_percent_of_the_mean_size": 7.5, "mean_absolute_difference_in_changes_between_members_as_percent_of_their_mean_size": 4.2}, "RPBE against r²SCAN+rVV10": {"on_each_member's_sign": {"agree": 2, "disagree": 0}, "on_each_pair's_order": {"agree": 1, "disagree": 0}, "mean_difference": 0.435, "mean_absolute_difference_as_percent_of_the_mean_size": 50.0, "mean_absolute_difference_in_changes_between_members_as_percent_of_their_mean_size": 54.2}}}, {"quantity": "the reaction energy, in eV", "methods_and_checks": [{"for": ["Al"], "about": "Plane-wave PAW DFT on slabs in VASP 6.6.1, with no zero-point terms. A learned potential proposed the structures, r²SCAN+rVV10 converged them, and any other method is a single point on those. This sort of step missed our check against measurements. Against 4 measured apparent activation energies, of silanes with silica's OH and of water with Al–CH₃, with zero-point terms added, r²SCAN+rVV10 was off by 0.27 eV on average (31% of their mean size), and too low in 2. On the same structures the error was 0.26 eV (30%) in HSE06-D3(BJ), 0.28 eV (33%) in rev-vdW-DF2, 0.48 eV (56%) in RPBE. Of 5 differences over 0.3 eV between those cases, r²SCAN+rVV10 had the right sign in 3, and was off by 0.45 eV (55%) on average. One reference was measured in supercritical CO₂, and one is our slope through two measured rates. No barrier of a metal precursor, or on a nitride, was checked. As a rough test of energies, one molecule's ligand exchanges in r²SCAN+rVV10 released this share of a whole cycle's measured heat, which includes the film's condensation: 72% for Al₂O₃. These checks, and any counts of repeated searches, are from calculations in our DFT code, another code. On our DFT code's structures for 81 cases, VASP's barriers and energies differed from that code's by a mean 0.016 eV in r²SCAN+rVV10 (1.4% of their mean size), by 0.009 eV or less in HSE06-D3(BJ) and RPBE (under 1%), and by 0.031 eV in rev-vdW-DF2 (3%). In the 38 quickest of 64 cases that were repeated whole, r²SCAN+rVV10's values differed by a median 0.013 eV (1%). But three of those searches ended with another path or site, and had values up to fourfold, or 1.5 eV, apart. RPBE has no dispersion term, so can put a state that dispersion binds, as it does a large adsorbed molecule, far too high. The methods' agreement is therefore also counted without it."}, {"for": ["B"], "about": "Plane-wave PAW DFT on slabs in VASP 6.6.1, with no zero-point terms. A learned potential proposed the structures, r²SCAN+rVV10 converged them, and any other method is a single point on those. This sort of step missed our check against measurements. Against 4 measured apparent activation energies, of silanes with silica's OH and of water with Al–CH₃, with zero-point terms added, r²SCAN+rVV10 was off by 0.27 eV on average (31% of their mean size), and too low in 2. On the same structures the error was 0.26 eV (30%) in HSE06-D3(BJ), 0.28 eV (33%) in rev-vdW-DF2, 0.48 eV (56%) in RPBE. Of 5 differences over 0.3 eV between those cases, r²SCAN+rVV10 had the right sign in 3, and was off by 0.45 eV (55%) on average. One reference was measured in supercritical CO₂, and one is our slope through two measured rates. No barrier of a metal precursor, or on a nitride, was checked. As a rough test of energies, one molecule's ligand exchanges in r²SCAN+rVV10 released this share of a whole cycle's measured heat, which includes the film's condensation: 72% for Al₂O₃. These checks, and any counts of repeated searches, are from calculations in our DFT code, another code. On our DFT code's structures for 81 cases, VASP's barriers and energies differed from that code's by a mean 0.016 eV in r²SCAN+rVV10 (1.4% of their mean size), by 0.009 eV or less in HSE06-D3(BJ) and RPBE (under 1%), and by 0.031 eV in rev-vdW-DF2 (3%). In the 38 quickest of 64 cases that were repeated whole, r²SCAN+rVV10's values differed by a median 0.013 eV (1%). But three of those searches ended with another path or site, and had values up to fourfold, or 1.5 eV, apart. RPBE has no dispersion term, so can put a state that dispersion binds, as it does a large adsorbed molecule, far too high. The methods' agreement is therefore also counted without it. A value “on a cluster” is a hybrid's on the slab, corrected to the named method on a cluster that is cut from it, and so isn't independent of that hybrid's."}], "members": [{"member": "Al", "note": "Its own record lists a doubt.", "r²SCAN+rVV10": 0.34, "HSE06-D3(BJ)": 0.42, "rev-vdW-DF2": 0.32, "RPBE": 0.36}, {"member": "B", "r²SCAN+rVV10": -0.42, "CCSD(T) on a cluster": -0.42, "HSE06-D3(BJ)": -0.37, "rev-vdW-DF2": -0.39, "RPBE": -0.37, "ωB97M-V on a cluster": -0.41}], "agreement": {"margin": 0.03, "all methods but RPBE and CCSD(T) on a cluster and ωB97M-V on a cluster": {"on_each_member's_sign": {"agree": 2, "disagree": 0}, "on_each_pair's_order": {"agree": 1, "disagree": 0}}, "all methods": {"on_each_member's_sign": {"agree": 2, "disagree": 0}, "on_each_pair's_order": {"agree": 1, "disagree": 0}}, "HSE06-D3(BJ) against r²SCAN+rVV10": {"on_each_member's_sign": {"agree": 2, "disagree": 0}, "on_each_pair's_order": {"agree": 1, "disagree": 0}, "mean_difference": 0.065, "mean_absolute_difference_as_percent_of_the_mean_size": 17.1, "mean_absolute_difference_in_changes_between_members_as_percent_of_their_mean_size": 3.9}, "rev-vdW-DF2 against r²SCAN+rVV10": {"on_each_member's_sign": {"agree": 2, "disagree": 0}, "on_each_pair's_order": {"agree": 1, "disagree": 0}, "mean_difference": 0.005, "mean_absolute_difference_as_percent_of_the_mean_size": 6.6, "mean_absolute_difference_in_changes_between_members_as_percent_of_their_mean_size": 6.6}, "RPBE against r²SCAN+rVV10": {"on_each_member's_sign": {"agree": 2, "disagree": 0}, "on_each_pair's_order": {"agree": 1, "disagree": 0}, "mean_difference": 0.035, "mean_absolute_difference_as_percent_of_the_mean_size": 9.2, "mean_absolute_difference_in_changes_between_members_as_percent_of_their_mean_size": 3.9}}}]}